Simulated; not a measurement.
{"formula": "Ca4PtZn3", "space_group": "Pmm2", "property": "relaxed structure and formation energy", "method": {"name": "r²SCAN", "program": "our DFT code", "known_error": "On alloys and other crystals with few anions or none in our tests, it missed measured formation enthalpies by 0.05 eV per atom and volumes by 1.5% on average. Its competing phases and elements may have used one too. Put on one zero, their energies agreed within 0.13 meV per atom in nine of ten, but about one magnetic run in fifty ended in another state."}, "notes": ["A learned potential took the relaxation's first steps, and DFT finished it. No distortion of lower symmetry was looked for, except any that an order of spins or orbitals brings, so the crystal may be unstable against one.", "The values with spin–orbit coupling rest on a further run, with no atom moved. All the others leave it out. In our tests on six compounds, our DFT code and VASP differed by 0.01 eV per atom on average in the coupling's effect on the formation energy.", "The hull is built from a list of measured and predicted phases of these elements, in the same method. Most of those were relaxed by a learned potential and then loosely by DFT, which in a few left the potential's cell as it was.", "In our tests the cohesive energies of 22 transition metals missed by 0.4 eV per atom on average, and a compound carries its elements' errors in proportion.", "The states at the Fermi level are averaged over about 0.1 eV.", "A label such as Ca1 counts that element's sites, in the structure's order.", "The formation energy is relative to fcc Ca, fcc Pt and hcp Zn.", "Our list of phases has no other structure of this formula, so none was compared."], "values": {"formation_energy_eV_per_atom": -0.477, "energy_above_hull_meV_per_atom": 25, "cohesive_energy_eV_per_atom": 2.78, "band_gap_eV": 0.0, "states_at_fermi_level_per_eV_per_atom": 0.66, "unenhanced_sommerfeld_coefficient_mJ_per_K2_per_mol_of_atoms": 1.56, "density_g_per_cm3": 4.54, "volume_Å3_per_atom": 25.19, "magnetic_order": "none", "formation_energy_with_spin_orbit_eV_per_atom": -0.465, "band_gap_with_spin_orbit_eV": 0.0, "states_at_fermi_level_with_spin_orbit_per_eV_per_atom": 0.67, "dimensions_of_bonding": 3, "is_polar": true, "nearest_neighbours_Å": {"Pt–Zn": 2.56, "Zn–Zn": 2.58, "Ca–Pt": 3.0, "Ca–Zn": 3.04}, "neighbours": {"Ca1": "1 Pt at 3.10 Å, 6 Zn (4 at 3.19 and 2 at 3.20 Å) and 4 Ca at 3.76 Å", "Ca2": "7 Zn (2 at 3.12, 4 at 3.16 and 1 at 3.26 Å) and 6 Ca (4 at 3.89 and 2 at 4.00 Å)", "Ca3": "2 Pt at 3.00 Å, 5 Zn (4 at 3.13 and 1 at 3.39 Å) and 6 Ca (2 at 3.72 and 4 at 3.89 Å)", "Ca4": "3 Zn (2 at 3.04 and 1 at 3.27 Å), 4 Pt at 3.14 Å and 6 Ca (2 at 3.72 and 4 at 3.76 Å)", "Pt": "2 Zn at 2.56 Å (117° apart) and 7 Ca (2 at 3.00, 1 at 3.10 and 4 at 3.14 Å)", "Zn1": "2 Pt at 2.56 Å (117° apart) and 7 Ca (2 at 3.04, 4 at 3.13 and 1 at 3.26 Å)", "Zn2 and Zn3": "2 Zn at 2.58 Å (115° apart) and 7 Ca at 3.12 to 3.39 Å"}, "lowest_mixture_of_other_formulas": [{"formula": "CaZn2", "space_group": "Imma", "share_of_atoms": 0.562, "formation_energy_eV_per_atom": -0.318, "structure_is_from": "the Materials Project"}, {"formula": "Ca5Pt2", "space_group": "C2/c", "share_of_atoms": 0.438, "formation_energy_eV_per_atom": -0.738, "structure_is_from": "the Materials Project"}], "energy_above_that_mixture_meV_per_atom": 25}, "structure": {"cell": {"a": 4.176, "b": 4.364, "c": 11.059}, "sites": [["Ca", "1a", 0, 0, 0], ["Ca", "1b", 0, 0.5, 0.3036], ["Ca", "1c", 0.5, 0, 0.5252], ["Ca", "1d", 0.5, 0.5, 0.7981], ["Pt", "1a", 0, 0, 0.7198], ["Zn", "1b", 0, 0.5, 0.5983], ["Zn", "1c", 0.5, 0, 0.2188], ["Zn", "1d", 0.5, 0.5, 0.0938]], "relaxed_in": "r²SCAN", "before_relaxation": {"source": "a calculated one from the Alexandria database", "space_group": "Pmm2", "cell": {"a": 4.148, "b": 4.432, "c": 11.112}, "sites": [["Ca", "1a", 0, 0, 0], ["Ca", "1b", 0, 0.5, 0.3033], ["Ca", "1c", 0.5, 0, 0.5245], ["Ca", "1d", 0.5, 0.5, 0.7983], ["Pt", "1a", 0, 0, 0.7214], ["Zn", "1b", 0, 0.5, 0.5963], ["Zn", "1c", 0.5, 0, 0.2211], ["Zn", "1d", 0.5, 0.5, 0.0919]]}}, "notes_on_the_results": {"notes": ["The relaxed crystal is itself among the listed phases, one from Alexandria.", "No lower state came from starting with parallel spins."]}, "run_times": {"relaxation_and_ground_state": ["The learned potential PET-MAD, first guess at the structure, which DFT may not use (8 atoms): 10 s on 4 vCPUs (AMD EPYC).", "Our DFT code, r²SCAN single point, 5 runs (8 atoms): from 14 s (168 k-points, light settings) to 50 s (168 k-points, spin-polarised, light settings) on 4 vCPUs (AMD EPYC), summing to 2.9 min.", "Our DFT code, r²SCAN relaxation, 2 runs (8 atoms): 19 s (196 k-points, 6 steps) and 19 s (432 k-points, 4 steps) on 16 vCPUs (AMD EPYC).", "Our DFT code, r²SCAN single point with band energies (8 atoms, 240 k-points, bands at 219 k-points): 17 s on 16 vCPUs (AMD EPYC).", "Our DFT code, r²SCAN single point with density of states (8 atoms, 147 k-points, 1,176-point k-mesh for the density of states): 12 s on 16 vCPUs (AMD EPYC).", "Our DFT code, r²SCAN+SOC single point with density of states (8 atoms, 147 k-points, 1,176-point k-mesh for the density of states): 63 s on 16 vCPUs (AMD EPYC).", "Together these used 47 vCPU-minutes."]}}